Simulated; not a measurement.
{"formula": "HfNiSn", "space_group": "F-43m", "property": "relaxed structure and ground state", "method": {"name": "revPBE+D3", "program": "dft", "in_general": "The crystal is relaxed with density functional theory in a plane-wave PAW code, using revPBE+D3, with spin. That is revPBE, a GGA functional, with the D3(BJ) correction for dispersion forces. DFT starts from a learned potential's guess (PET-MAD or PET-OMat) where that lies near the starting structure, and from the starting structure too where the guess goes far. A few collinear magnetic orders are tried wherever a moment survives, and the relaxation keeps the starting symmetry unless such an order lowers it. All this is at 0 K, for perfectly ordered crystals, without zero-point energy, spin–orbit coupling or a Hubbard U."}, "structure": {"cell": {"a": 6.044}, "sites": [["Hf", "4a", 0, 0, 0], ["Ni", "4c", 0.25, 0.25, 0.25], ["Sn", "4b", 0.5, 0.5, 0.5]], "relaxed_in": "revPBE+D3", "starting_structure": "a calculated one from the Materials Project", "before_relaxation": {"space_group": "F-43m", "cell": {"a": 6.069}, "sites": [["Hf", "4a", 0, 0, 0], ["Ni", "4c", 0.25, 0.25, 0.25], ["Sn", "4b", 0.5, 0.5, 0.5]]}}, "values": {"volume_Å3_per_atom": 18.4, "density_g_per_cm3": 10.71, "formation_energy_eV_per_atom": -0.633, "band_gap_eV": 0.42, "least_direct_gap_eV": 1.14, "magnetic_order": "none"}, "notes_on_the_results": {"notes": ["Relaxed HfNiSn: space group F-43m, 3 atoms in the primitive cell, 18.40 Å³ per atom, 10.71 g/cm³", "Neighbours: Hf has 4 Ni at 2.62 Å and 6 Sn at 3.02 Å. Ni has 4 Hf at 2.62 Å and 4 Sn at 2.62 Å. Sn has 4 Ni at 2.62 Å and 6 Hf at 3.02 Å.", "Formation energy: −0.633 eV per atom, from hcp Hf (space group P6_3/mmc), ferromagnetic fcc Ni (space group Fm-3m) and white Sn (space group I4_1/amd; revPBE+D3 puts this form 96 meV per atom lower than grey Sn).", "Magnetism: no moments survive from a start with parallel spins.", "Band gap (revPBE+D3): 0.42 eV, indirect, from Γ to X. The least direct gap is 1.14 eV, at X."]}, "run_times": {"this_calculation": ["revPBE+D3 single point, 3 runs (3 atoms): from 1 s (9×9×9 k-mesh) to 4 s (6×6×6 k-mesh, spin-polarised) on 4 vCPUs (AMD EPYC), summing to 8 s.", "revPBE+D3 relaxation (3 atoms, 7×7×7 k-mesh, 5 steps): 8 s on 4 vCPUs (AMD EPYC).", "revPBE+D3 single point with band energies, 2 runs (3 atoms, 432 k-points): 3 s (bands at 84 k-points) and 3 s (bands at 6 k-points) on 4 vCPUs (AMD EPYC).", "s-dftd3, D3 dispersion energies at several volumes (3 atoms): 1 s on 4 vCPUs (AMD EPYC).", "Together these used 92 vCPU-seconds."]}}